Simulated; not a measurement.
{"formula": "PbS", "space_group": "Pm-3m", "property": "Raman spectrum", "method": {"name": "harmonic modes at Γ, from force constants by perturbation theory in r²SCAN", "program": "The DFT code, with our own scripts for the modes and their symmetries", "known_error": "In our tests on 8 metals, half of 23 measured Raman lines were met within 2.1%, but three were 13 to 15% off; none of those crystals had an imaginary mode at Γ."}, "notes": ["The k-points can move a metal's low modes far: in our tests a denser mesh raised one by half in one metal, and made a large imaginary one real in another.", "The vibrations are calculated without spin–orbit coupling, which can shift them with such heavy atoms."], "caution": "Some of these results are doubtful; see the notes after them.", "values": {"lines_allowed_by_symmetry": 0, "strongest_line_cm-1": null, "strongest_line_percent_of_area": null, "strongest_line_efficiency_1e-9_per_cm_per_sr": null, "total_efficiency_1e-9_per_cm_per_sr": null, "lines": [], "optical_modes_by_where_symmetry_allows_them": {"infrared": "T1u"}}, "structure": {"cell": {"a": 3.637}, "sites": [["Pb", "1a", 0, 0, 0], ["S", "1b", 0.5, 0.5, 0.5]], "relaxed_in": "r²SCAN", "starting_structure": "a calculated one from the Materials Project"}, "ground_state": {"method": "r²SCAN", "program": "dft", "energy_above_hull_meV_per_atom": 265, "magnetic_order": "none"}, "notes_on_the_results": {"notes": ["There is no first-order Raman line. Weaker scattering by pairs of phonons isn't calculated.", "No strongest line or area counts as a value, since the structure is unstable as calculated.", "An imaginary frequency means that in r²SCAN the crystal would distort along that vibration. Moving the atoms along the vibration at 123i cm⁻¹ would lower the space group to P4mm, R3m or Amm2, or further, depending on how its components are combined.", "An imaginary mode, T1u at 123i cm⁻¹, isn't Raman-active, and so isn't among the lines.", "Its harmonic spectrum, by frozen waves, has a mode of 151i cm⁻¹ at M, so the crystal may distort at 0 K, and all of this is for the undistorted structure.", "The remaining notes are on the crystal's structure and ground state.", "The crystal lies 265 meV per atom above another structure of this formula, a measured one (COD 9013402) in space group Fm-3m.", "Spin–orbit coupling takes the ground state's density of states at the Fermi level from 0.18 to 0.35 per eV per atom."]}, "run_times": {"this_property": ["r²SCAN DFPT Γ-point phonons with their ground state (2 atoms, 4,394 k-points): 25 s on 16 vCPUs (Intel Xeon)."]}}